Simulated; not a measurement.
{"formula": "LaAl2", "space_group": "Fd-3m", "property": "relaxed structure and ground state", "method": {"name": "optB88-vdW", "program": "VASP 6.6.1", "in_general": "The crystal is relaxed with density functional theory in VASP, a plane-wave PAW code, using optB88-vdW, a nonlocal van der Waals functional, with spin. DFT starts from a learned potential's guess (PET-MAD or PET-OMat) where that lies near the starting structure, and from the starting structure too where the guess goes far. A few collinear magnetic orders are tried wherever a moment survives, and the relaxation keeps the starting symmetry unless such an order lowers it. All this is at 0 K, for perfectly ordered crystals, without zero-point energy, spin–orbit coupling or a Hubbard U. VASP gives the energies, forces and stresses, and our own optimiser moves the atoms and the cell, with the stress corrected for the finite cutoff."}, "values": {"volume_Å3_per_atom": 22.47, "density_g_per_cm3": 4.75, "formation_energy_eV_per_atom": -0.524, "band_gap_eV": 0.0, "magnetic_order": "none"}, "structure": {"origin_choice": 2, "cell": {"a": 8.14}, "sites": [["La", "8a", 0.125, 0.125, 0.125], ["Al", "16d", 0.5, 0.5, 0.5]], "relaxed_in": "optB88-vdW", "starting_structure": "a calculated one from the Materials Project", "before_relaxation": {"space_group": "Fd-3m", "origin_choice": 2, "cell": {"a": 8.129}, "sites": [["La", "8a", 0.125, 0.125, 0.125], ["Al", "16d", 0.5, 0.5, 0.5]]}}, "notes_on_the_results": {"notes": ["Relaxed LaAl₂: space group Fd-3m, 6 atoms in the primitive cell, 22.47 Å³ per atom, 4.75 g/cm³", "Neighbours: La has 12 Al at 3.37 Å and 4 La at 3.52 Å. Al has 6 Al at 2.88 Å and 6 La at 3.37 Å [icosahedron].", "Formation energy: −0.524 eV per atom, from double hcp La (space group P6_3/mmc) and fcc Al (space group Fm-3m).", "Magnetism: no moments. No lower state came from starting with parallel spins.", "Band gap (optB88-vdW): none, so it is a metal. The density of states at the Fermi level, averaged over about 0.1 eV, is 0.70 per eV per atom."]}, "run_times": {"this_calculation": ["VASP, optB88-vdW single point, 4 runs (6 atoms): from 14 s (6×6×6 k-mesh, light settings) to 28 s (6×6×6 k-mesh, spin-polarised, light settings) on 16 vCPUs, summing to 90 s.", "The learned potential PET-OMat, finite-difference Hessian to precondition DFT's relaxation (6 atoms): 9 s on 4 vCPUs (Intel Xeon).", "VASP, optB88-vdW relaxation (6 atoms, 5×5×5 k-mesh, 3 steps): 51 s on 16 vCPUs (AMD EPYC).", "VASP, optB88-vdW single point with band energies (6 atoms, 7×7×7 k-mesh, bands at 47 k-points): 45 s on 16 vCPUs (AMD EPYC).", "Together these used 50 vCPU-minutes."]}}